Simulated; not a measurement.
{"formula": "La2Mn12P7", "space_group": "P-6", "property": "relaxed structure and formation energy", "method": {"name": "r²SCAN", "program": "dft", "known_error": "On magnetic metals in our tests, it missed measured formation enthalpies by 0.08 eV per atom and volumes by 2% on average. Its competing phases and elements may have used any of our builds. Put on one zero, their energies agreed within 0.13 meV per atom in nine of ten, but about one magnetic run in fifty ended in another state."}, "notes": ["A learned potential took the relaxation's first steps, and DFT finished it. No distortion of lower symmetry was looked for, except any that an order of spins or orbitals brings, so the crystal may be unstable against one.", "The hull is built from a list of measured and predicted phases of these elements, in the same method. Most of those were relaxed by a learned potential and then loosely by DFT, which in a few left the potential's cell as it was.", "In our tests the cohesive energies of 22 transition metals missed by 0.4 eV per atom on average, and a compound carries its elements' errors in proportion.", "The states at the Fermi level are averaged over about 0.1 eV.", "A label such as La1 counts that element's sites, in the structure's order.", "Our list of phases has no other structure of this formula, so none was compared.", "A non-collinear magnetic order, of which none was calculated, may be lower.", "r²SCAN can give a metal moments that are too large, or that the real one lacks, and can choose the wrong order.", "r²SCAN's large moments on Mn made several metals' volumes over 5% too large in our tests."], "caution": "Some of these results are doubtful; see the notes after them.", "values": {"formation_energy_eV_per_atom": -0.719, "energy_above_hull_meV_per_atom": 24, "cohesive_energy_eV_per_atom": 4.07, "band_gap_eV": 0.0, "states_at_fermi_level_per_eV_per_atom": 0.55, "unenhanced_sommerfeld_coefficient_mJ_per_K2_per_mol_of_atoms": 1.29, "density_g_per_cm3": 6.06, "volume_Å3_per_atom": 15.06, "magnetic_order": "antiferromagnetic", "kind_of_order_is_decided_in_this_method": true, "net_moment_μB_per_formula_unit": 0.0, "dimensions_of_bonding": 3, "is_polar": false, "nearest_neighbours_Å": {"Mn–P": 2.32, "La–P": 3.01}, "neighbours": {"La1 and La2": "6 P at 3.01 Å, 12 Mn at 3.21 to 3.76 Å and 2 La at 3.79 Å [LaP₆ trigonal prism]", "Mn1 and Mn3": "4 P at 2.44 to 2.49 Å, 5 Mn at 2.70 to 2.98 Å and 3 La at 3.21 to 3.38 Å [MnP₄ tetrahedron, angles 101 to 111°]", "Mn2": "4 P (1 at 2.32, 1 at 2.43 and 2 at 2.44 Å), 7 Mn at 2.70 to 2.88 Å and 1 La at 3.36 Å [MnP₄ tetrahedron, angles 98 to 117°]", "Mn4": "5 P (1 at 2.54, 2 at 2.64 and 2 at 2.69 Å) and 7 Mn at 2.80 to 2.98 Å", "P1": "9 Mn (3 at 2.32 and 6 at 2.69 Å)", "P2": "7 Mn at 2.43 to 2.64 Å and 2 La at 3.01 Å", "P3": "7 Mn at 2.44 to 2.54 Å and 2 La at 3.01 Å"}, "lowest_mixture_of_other_formulas": [{"formula": "Mn2P", "space_group": "Pnma", "share_of_atoms": 0.714, "formation_energy_eV_per_atom": -0.553, "structure_is_by_analogy": true}, {"formula": "LaP", "space_group": "Fm-3m", "share_of_atoms": 0.191, "formation_energy_eV_per_atom": -1.823, "structure_is_from": "the Materials Project"}, {"formula": "Mn", "share_of_atoms": 0.095}], "energy_above_that_mixture_meV_per_atom": 24}, "structure": {"cell": {"a": 9.817, "c": 3.789}, "sites": [["La", "1a", 0, 0, 0], ["La", "1d", "1/3", "2/3", 0.5], ["Mn", "3j", 0.097, 0.3826, 0], ["Mn", "3j", 0.3947, 0.2155, 0], ["Mn", "3k", 0.0478, 0.7624, 0.5], ["Mn", "3k", 0.5416, 0.1087, 0.5], ["P", "1e", "2/3", "1/3", 0], ["P", "3j", 0.0763, 0.6224, 0], ["P", "3k", 0.2571, 0.0447, 0.5]], "relaxed_in": "r²SCAN", "before_relaxation": {"source": "a guess, made by putting other elements into another crystal's structure, and relaxing or resizing it with learned potentials", "space_group": "P-6", "cell": {"a": 9.758, "c": 3.771}, "sites": [["La", "1a", 0, 0, 0], ["La", "1d", "1/3", "2/3", 0.5], ["Mn", "3j", 0.0964, 0.3773, 0], ["Mn", "3j", 0.3917, 0.2157, 0], ["Mn", "3k", 0.0523, 0.7635, 0.5], ["Mn", "3k", 0.5379, 0.1088, 0.5], ["P", "1e", "2/3", "1/3", 0], ["P", "3j", 0.074, 0.6197, 0], ["P", "3k", 0.2573, 0.0459, 0.5]]}}, "notes_on_the_results": {"notes": ["Through its 6 P, each La shares faces with 2 La, edges with 12 Mn, and corners with 18 Mn. Through their 4 P, Mn1 and Mn3 each share edges with 3 La and 5 Mn, and corners with 2 La and 14 Mn (Mn–P–Mn 101 to 144°). Through its 4 P, Mn2 shares edges with 1 La and 7 Mn, and corners with 4 La and 12 Mn (Mn–P–Mn 102 to 144°). Through its 5 P, Mn4 shares edges with 1 La and 11 Mn, and corners with 4 La and 12 Mn (Mn–P–Mn 111 to 138°).", "The formation energy is relative to double hcp La, antiferromagnetic δ-Mn (lower in r²SCAN than its usual form) and black P (measured enthalpies usually start from red P or else from white P, which lies higher).", "The Mn₂P in the mixture lies 18 meV per atom below a measured form, which is in space group P-62m (COD 1539073).", "The relaxed crystal is itself among the listed phases, one built by analogy with a form of Sm₂Mn₁₂P₇.", "In its magnetic order, a distortion strains the crystal by up to 0.3% and shifts atoms by up to 0.03 Å, which is averaged out in the structure that is given."]}, "run_times": {"relaxation_and_ground_state": ["The learned potential PET-OMat, first guess at the structure, which DFT may not use (21 atoms): 10 s on 4 vCPUs (AMD EPYC).", "r²SCAN single point (21 atoms, 63 k-points, spin-polarised): 53 s on 4 vCPUs (Intel Xeon).", "r²SCAN single point, 104 runs (spin-polarised): from 8 s (21 atoms, 144 k-points, light settings) to 2.2 min (21 atoms, 160 k-points, light settings) on 16 vCPUs, summing to 66 min.", "r²SCAN relaxation, 8 runs (spin-polarised): from 18 s (21 atoms, 160 k-points, 2 steps) to 9.0 min (42 atoms, 72 k-points, 6 steps) on 16 vCPUs, summing to 18 min.", "r²SCAN single point with band energies (42 atoms, 252 k-points, bands at 132 k-points, spin-polarised): 5.1 min on 16 vCPUs (AMD EPYC).", "Together these used 24 vCPU-hours."]}}